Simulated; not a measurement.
{"formula": "TlMgScTe3", "space_group": "P2_1/m", "property": "orbital make-up of the electronic states", "method": {"name": "r²SCAN+rVV10, with Löwdin's projections of the states", "program": "our DFT code", "known_error": "In our tests on 61 crystals, our DFT code and VASP agreed within 0.05 eV on a centre and 1 point on a share nine times in ten, but another choice of orbitals often changes a share by 10 to 60% of itself, and typically moves a centre by 0.1 eV, or by 0.3 for an early metal's d and 0.7 for a metal's p."}, "notes": ["Our DFT code projects the states on free atoms' orbitals, made orthogonal by Löwdin's method, and our own script averages over energy, so counts and shares are approximate.", "A shell's centre is the mean energy of the middle 80% of its filled states, over all its element's atoms, and its marks are the means around their 10% and 90% points. Its count includes its share of the bonds, so a formally empty shell has one too.", "Energies are from the valence-band top, and states are counted down to −17 eV. A shell may have gaps between its marks, so its centre is a mean and needn't be a level. Weight in a distant band can pull a mark far out, and the centre too.", "The shares of the highest filled and the lowest empty state are means over any states that are degenerate with them. Those within 0.3 eV can differ, since a flatter band nearby can outweigh that state.", "The rest of the states lies in shells that aren't named, such as most elements' outer s, or in no orbital, as between the atoms. Most metals' empty p shells aren't projected on, so their neighbours' counts and shares take in part of that weight.", "The d shell of Sc is wide enough to take in part of the neighbours' states, so its weight in the filled states can be too high.", "These states are calculated without spin–orbit coupling, which would split Te 5p and Tl 6p.", "The remaining notes are on the crystal's structure and ground state.", "Without spin–orbit coupling, a narrow gap in r²SCAN+rVV10 of a compound of Sb, Te, Hg or Tl can be too wide as well as too narrow.", "With spin–orbit coupling a gap in r²SCAN+rVV10 is usually too narrow, so it needn't be nearer the real one than the gap without."], "values": {"filled_shells": {"Tl 6s": {"electrons_per_atom": 1.9, "centre_eV": -5.07, "lower_mark_eV": -6.1, "upper_mark_eV": -1.6}, "Tl 6p": {"electrons_per_atom": 1.0, "centre_eV": null, "lower_mark_eV": null, "upper_mark_eV": -1.5}, "Sc 3d": {"electrons_per_atom": 1.7, "centre_eV": -2.17, "lower_mark_eV": null, "upper_mark_eV": -1.2}, "Te 5s": {"electrons_per_atom": 1.8, "centre_eV": -10.82, "lower_mark_eV": -11.5, "upper_mark_eV": -9.0}, "Te 5p": {"electrons_per_atom": 4.8, "centre_eV": -2.29, "lower_mark_eV": -4.1, "upper_mark_eV": -1.0}}, "shares_within_0.3_eV_of_the_valence_band_top_percent": {"Te 5p": 80, "Tl 6s": 11, "Sc 3d": 4, "Tl 6p": 3, "the rest": 2}, "shares_within_0.3_eV_of_the_conduction_band_bottom_percent": {"Sc 3d": 80, "Te 5p": 6, "Tl 6p": 5, "Te 5s": 1, "the rest": 8}, "shares_of_the_highest_filled_state_percent": {"Te 5p": 81, "Tl 6s": 13, "Sc 3d": 3, "Tl 6p": 1, "Te 5s": 1, "the rest": 2}, "shares_of_the_lowest_empty_state_percent": {"Sc 3d": 70, "Tl 6p": 15, "Te 5p": 6, "the rest": 9}}, "structure": {"cell": {"a": 9.061, "b": 4.341, "c": 10.227, "beta": 106.57}, "sites": [["Tl", "2e", 0.2087, 0.25, 0.2325], ["Mg", "2e", 0.0825, 0.25, 0.612], ["Sc", "2e", 0.6686, 0.25, 0.1336], ["Te", "2e", 0.1133, 0.25, 0.8844], ["Te", "2e", 0.5414, 0.25, 0.8419], ["Te", "2e", 0.766, 0.25, 0.4572]], "relaxed_in": "r²SCAN+rVV10", "starting_structure": "a calculated one from the Alexandria database"}, "ground_state": {"method": "r²SCAN+rVV10", "program": "our DFT code", "energy_above_hull_meV_per_atom": 55, "magnetic_order": "none"}, "notes_on_the_results": {"notes": ["Part of Tl 6p lies far down, among the s bands, which pull its lower mark down to −11.0 eV, and can pull its centre too, which comes out at −4.25 eV, so neither is given as a value.", "Part of Sc 3d lies far down, among the s bands, which pull its lower mark down to −6.7 eV, so that isn't given as a value."]}, "run_times": {"this_property": ["Our DFT code, r²SCAN+rVV10 single point with density of states (12 atoms, 54 k-points, 546-point k-mesh for the density of states): 61 s on 16 vCPUs (Intel Xeon)."]}}